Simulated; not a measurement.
{"conductor": "Mo (bcc)", "boundary": "Σ13 (510)[001] symmetric tilt boundary", "disorientation_deg": 22.6, "guest": "Cu", "series": ["The resistance that guests add to the Σ13 (510)[001] symmetric tilt boundary of Mo (bcc)", "The resistance that Cu adds to conductors' grain boundaries"], "method": "Landauer transmission at zero bias between two semi-infinite perfect crystals, from plane-wave PAW DFT in our DFT code, in r²SCAN, PBEsol and LAK (the meta-GGA of Lebeda, Aschebrock and Kümmel), all on one structure. The junction's potential comes from a slab of 81 atoms, with about 15 Å or more of each crystal, k-points that span 38 Å or more, a Gaussian smearing of 0.1 eV and no search for lower electronic states. Each crystal's potential comes from a bulk run of its own. The plane waves fade out smoothly around 450 eV in r²SCAN, 360 eV in PBEsol and 570 eV in LAK. The conductance per area, G, is averaged over the electrons' energies at 300 K, with the atoms at rest, and is summed over 1,297 inequivalent k-points in r²SCAN, which the program refined. With G₁ and G₂ the perfect crystals' ballistic conductances, the specific resistance is 1/G − (1/G₁ + 1/G₂)/2, a formula that takes the arriving electrons' directions to be randomised. 1 fΩ m² is 10⁻¹⁵ Ω m². Those sizes and methods are of the cell with 3.95 guests per nm². The clean boundary has the same cutoffs, in its own repeat.", "structure_found_by": "The clean boundary is flat, ordered and at 0 K. 3,068 trials on interatomic potentials, ranked by the learned potential PET-MAD, proposed its forms. r²SCAN relaxed the best in a periodic bicrystal, whose boundaries are about 13 Å apart, and this is the lowest that ended soundly, or the simplest that ties with it. It was then set between two perfect crystals at r²SCAN's lattice, which were held at the offset of that bicrystal's grains, and r²SCAN relaxed the 20 Å between them again, in a slab with about 7 Å or more of each. At 1.32 guests per nm², a learned potential proposed the guest's sites, r²SCAN relaxed 6 of them, and the lowest sound one was taken. Each denser cell starts from that site in a smaller repeat, with no new search, so it needn't be the lowest form at its coverage, and whether it would form wasn't calculated. Every cell was relaxed as a bicrystal with guests at one of its two boundaries, whose grains could part and slide, and then between perfect crystals as the clean one was. The guests are an ordered array, and not a random one. The dilute guest had no moment over 0.1 μB, so no cell has spin.", "tests": "On 15 ordered grain boundaries in 11 conductors, 25 Å of each crystal in the slab changed the resistance by at most 0.5%. Relaxing a region about 10 Å thicker around each of those boundaries changed its resistance by at most 2%. As a second code, SIESTA with TBtrans repeated 200 of our smaller ordered boundaries in PBEsol, on the same structures and by the same formula. Of those, 95 had a guest, and 183 were drawn at random. It gave no result on 2 more. Our DFT code's whole resistance differed from SIESTA's by a median 1.3%, and by at most 20%. In seven null tests, in which the guest was the host's own atom in a shaken supercell, the resistance came within 1.5% of the clean boundary's, and our margin for a real change is twice that. Without the refined run, what the guests add in the main method moved by a median 0.2% of the clean boundary's resistance, and by at most 3%, in 51 cells of 19 cases. A null test at copper's coherent twin was then 3.6% off, so without that run the margin is 7% at a boundary that reflects under a tenth.", "lab_check": "We found no usable measurement of what a known amount of an impurity adds to a boundary's resistance. On elemental metals' clean boundaries this method missed its lab check, as in earlier studies, since real polycrystals resisted up to several times as much.", "the_dilute_site": {"about": "In r²SCAN, PBEsol and RPBE, on r²SCAN's structures, scaled to each method's lattice, at a fixed length and at 0 K. A negative energy favours the boundary over the guest's lowest site in the bulk. In 20 tests, twice the area moved such an energy by about 0.04 eV on average (3 to 6% of the mean size), and by 0.2 eV at most. The lab check above isn't of these energies.", "sort": "an added atom", "distance_from_the_boundary's_plane_A": 0.0, "segregation_energy_eV": {"r²SCAN": -1.02, "PBEsol": -0.93, "RPBE": -0.78}}, "by_coverage": [{"guests_per_nm2": 1.32, "guests'_spacing_along_their_rows_and_between_those_A": [9.3, 8.1], "doubts": ["Some of these results are doubtful; see the notes after them."], "results": {"r²SCAN": {"specific_resistance_fOhm_m2": 0.608, "conductance_per_fOhm_m2": 0.7053, "perfect_crystal's_ballistic_conductance_per_fOhm_m2": 1.23, "percent_of_channels_reflected": 42.8, "program's_estimate_of_the_k_sum's_error_in_the_conductance_percent": 0.8}, "PBEsol": {"specific_resistance_fOhm_m2": 0.587, "conductance_per_fOhm_m2": 0.7282, "perfect_crystal's_ballistic_conductance_per_fOhm_m2": 1.27, "percent_of_channels_reflected": 42.7, "program's_estimate_of_the_k_sum's_error_in_the_conductance_percent": 0.8}, "LAK": {"specific_resistance_fOhm_m2": 0.631, "conductance_per_fOhm_m2": 0.6804, "perfect_crystal's_ballistic_conductance_per_fOhm_m2": 1.19, "percent_of_channels_reflected": 42.9, "program's_estimate_of_the_k_sum's_error_in_the_conductance_percent": 0.7}}, "clean_boundary's_specific_resistance_fOhm_m2": {"r²SCAN": 0.588, "PBEsol": 0.56, "LAK": 0.625}, "added_resistance_fOhm_m2": {"r²SCAN": 0.019, "PBEsol": 0.027, "LAK": 0.006}, "added_as_percent_of_the_clean": {"r²SCAN": 3, "PBEsol": 5, "LAK": 1}, "agreement": "The change is within our margin of 3% in some of the methods.", "in_r²SCAN": {"guest's_neighbours_within_1.25_times_its_shortest_bonds_A": {"Mo": [2.48, 2.48, 2.48, 2.48, 2.48, 2.48, 2.51, 2.51, 3.0]}, "widening_over_the_clean_boundary_A": 0.12, "grains'_slide_from_the_start_A": 0.0, "largest_change_in_a_distance_under_3.5_A_from_the_start_A": 0.03, "guest's_Bader_charge_e": -0.81}, "notes_on_the_results": {"doubts": ["In r²SCAN and PBEsol and LAK this cell or the clean one lacks the second, refined self-consistent run, so their difference is less sure."]}}, {"guests_per_nm2": 3.95, "guests'_spacing_along_their_rows_and_between_those_A": [3.2, 8.0], "doubts": ["Some of these results are doubtful; see the notes after them."], "results": {"r²SCAN": {"specific_resistance_fOhm_m2": 0.712, "conductance_per_fOhm_m2": 0.6571, "perfect_crystal's_ballistic_conductance_per_fOhm_m2": 1.24, "percent_of_channels_reflected": 46.8, "program's_estimate_of_the_k_sum's_error_in_the_conductance_percent": 0.8}, "PBEsol": {"specific_resistance_fOhm_m2": 0.684, "conductance_per_fOhm_m2": 0.6803, "perfect_crystal's_ballistic_conductance_per_fOhm_m2": 1.27, "percent_of_channels_reflected": 46.5, "program's_estimate_of_the_k_sum's_error_in_the_conductance_percent": 0.7}, "LAK": {"specific_resistance_fOhm_m2": 0.748, "conductance_per_fOhm_m2": 0.6308, "perfect_crystal's_ballistic_conductance_per_fOhm_m2": 1.19, "percent_of_channels_reflected": 47.2, "program's_estimate_of_the_k_sum's_error_in_the_conductance_percent": 0.8}}, "clean_boundary's_specific_resistance_fOhm_m2": {"r²SCAN": 0.588, "PBEsol": 0.56, "LAK": 0.625}, "added_resistance_fOhm_m2": {"r²SCAN": 0.124, "PBEsol": 0.124, "LAK": 0.123}, "added_as_percent_of_the_clean": {"r²SCAN": 21, "PBEsol": 22, "LAK": 20}, "agreement": "All 3 methods with a value have it raise the resistance, by 20% to 22%.", "in_r²SCAN": {"guest's_neighbours_within_1.25_times_its_shortest_bonds_A": {"Mo": [2.52, 2.52, 2.52, 2.52, 2.54, 2.54, 2.54, 2.54, 2.97]}, "widening_over_the_clean_boundary_A": 0.33, "grains'_slide_from_the_start_A": 0.01, "largest_change_in_a_distance_under_3.5_A_from_the_start_A": 0.15, "guest's_Bader_charge_e": -0.7}, "notes_on_the_results": {"doubts": ["In r²SCAN and PBEsol and LAK this cell or the clean one lacks the second, refined self-consistent run, so their difference is less sure."]}}], "the_boundary": {"about": "In r²SCAN, for the clean boundary in the periodic bicrystal. A bond joins atoms within 3.8 Å. An atom is disturbed if its neighbours lie, as a root mean square, over a tenth of the shortest bond from their places in either grain.", "lattice_constants_A": [3.151, 3.151, 3.151], "energy_J_m2": 1.951, "excess_volume_A3_per_A2": 0.21, "repeat's_area_A2": 25.3, "the_boundary's_plane_is": "a mirror", "disturbed_atoms_per_nm2": 23.7, "net_bonds_missing_per_nm2": 11.9, "shortest_distances_A": {"bicrystal": {"Mo–Mo": 2.54}, "bulk": {"Mo–Mo": 2.73}}}, "structure_at_3.95_guests_per_nm2": {"guest's_place_among_the_atoms_between_counted_from_0": 16, "repeat_in_the_plane_A": [[3.1508, 0.0, 0.0], [-1.5754, 8.0329, 0.0]], "lower_crystal": {"fills_the_heights_below_A": 3.204, "vectors_A": [[3.1508, 0.0, 0.0], [1.5754, 8.0329, 0.0], [0.0, -3.0896, 0.6179]], "atoms_A": [["Mo", 1.575, 0.01, 6.602]]}, "atoms_between_A": [["Mo", 0.0, 7.422, 3.518], ["Mo", 0.0, 4.332, 4.125], ["Mo", 0.0, 1.24, 4.752], ["Mo", 1.575, 6.19, 5.372], ["Mo", 1.575, 3.097, 5.971], ["Mo", 1.575, 0.016, 6.621], ["Mo", 0.0, 4.956, 7.21], ["Mo", 0.0, 1.853, 7.847], ["Mo", 1.575, 6.82, 8.484], ["Mo", 1.575, 3.697, 9.007], ["Mo", 1.575, 0.621, 9.783], ["Mo", 0.0, 5.607, 10.26], ["Mo", 0.0, 2.414, 10.901], ["Mo", 1.575, 7.436, 11.717], ["Mo", 1.575, 4.342, 11.916], ["Mo", 0.0, 5.985, 13.37], ["Cu", 0.0, 3.019, 13.37], ["Mo", 1.575, 1.022, 13.369], ["Mo", 1.575, 4.341, 14.824], ["Mo", 1.575, 7.435, 15.022], ["Mo", 0.0, 2.413, 15.839], ["Mo", 0.0, 5.606, 16.48], ["Mo", 1.575, 0.62, 16.957], ["Mo", 1.575, 3.695, 17.733], ["Mo", 1.575, 6.819, 18.256], ["Mo", 0.0, 1.852, 18.893], ["Mo", 0.0, 4.955, 19.53], ["Mo", 1.575, 0.015, 20.119], ["Mo", 1.575, 3.095, 20.769], ["Mo", 1.575, 6.188, 21.368], ["Mo", 0.0, 1.238, 21.988], ["Mo", 0.0, 4.33, 22.614], ["Mo", 0.0, 7.42, 23.222]], "upper_crystal": {"fills_the_heights_above_A": 23.536, "vectors_A": [[-3.1508, 0.0, 0.0], [-1.5754, -8.0329, 0.0], [0.0, 3.0896, 0.6179]], "atoms_A": [["Mo", 1.575, 0.008, 20.137]]}}, "run_times": ["r²SCAN relaxation between two leads, in our DFT code (54 atoms): 13 s on one H200.", "r²SCAN relaxation of a bicrystal and its third vector, in our DFT code (127 atoms): 13 s on one H100.", "r²SCAN relaxation of a bicrystal and its third vector, in our DFT code (126 atoms): 202 s on 32 vCPUs (Intel Xeon).", "r²SCAN relaxation between two leads, in our DFT code, 2 runs (55 to 157 atoms): 17 to 20 s each on one H100.", "r²SCAN transmission in our DFT code, 2 runs (81 to 235 atoms): 112 to 358 s each on one H100.", "PBEsol transmission in our DFT code, 3 runs (80 to 235 atoms): 48 to 302 s each on one H100.", "LAK transmission in our DFT code, 2 runs (81 to 235 atoms): 134 to 538 s each on one H100.", "r²SCAN transmission in our DFT code (80 atoms): 797 s on 32 vCPUs (Intel Xeon).", "LAK transmission in our DFT code (80 atoms): 962 s on 32 vCPUs (AMD EPYC 9755).", "r²SCAN relaxation of a bicrystal and its third vector, in our DFT code, 2 runs (42 to 43 atoms): 22 to 174 s each on 16 vCPUs (AMD EPYC, Intel Xeon)."]}